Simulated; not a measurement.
{"film": "amorphous InGaZnO₄", "defect": "none", "method": "Plane-wave PAW DFT in VASP 6.6.1, with the potentials In_d, Ga_d_GW, Zn, O and H, at 450 eV, in a periodic amorphous cell of about 72 metal atoms, made self-consistent at the one k-point (¼, ¼, ¼). Each run begins with a rough one in PBEsol, which in a charged cell gives a BRMIX warning, as it starts from neutral atoms. Every run is a single point at a structure that r²SCAN relaxed in our DFT code, in a cell that a learned potential had quenched. r²SCAN and LAK are meta-GGAs, and HSE06 is a screened hybrid. A quadrupole coupling, as NMR sees it, is C_Q = eQV_zz/h, where V_zz is the largest principal value in size of the electric field gradient at the nucleus, with the atoms at rest and no spin. η is that tensor's asymmetry, from 0 to 1, and near 1 the sign of C_Q means little. Q is 2.85783 for ²H, −25.58 for ¹⁷O, 772 for ¹¹⁵In, 107 for ⁷¹Ga and 122 for ⁶⁷Zn, in mb (Pyykkö, Mol. Phys. 116, 1328, 2018), the last good to 8%. The cores are frozen, so their polarisation is left out. Semicore r²SCAN frees the s and p shells under the metals' d shells, with their _sv_GW potentials at 520 eV. In, Ga and Zn count as bonded to O within 2.65, 2.35 and 2.5 Å, and to H within 2.45, 2.2 and 2.25, and H to O within 1.3.", "film's_making": "The film is modelled by 8 cubic, periodic and stoichiometric cells of 168 atoms, with no surface and no hydrogen of their own. A learned potential cooled each from a melt, at 10 K/ps from 1,900 to 700 K, at no pressure. r²SCAN relaxed the cells to zero pressure, though a cube keeps a shear stress of about 1 GPa, and aged them: it put a vacancy (neutral, and +2) or a proton at each O, or a hydride beside each metal atom, relaxed, undid that and relaxed again, and kept any form that was over 0.04 eV lower with no O–O or metal–metal bond. A wider search can still find lower ones. A sputtered or ALD film isn't made so, and its structure may differ.", "known_errors": "Against PySCF's r²SCAN with all electrons in 11 small molecules, the gradients at In, Ga and Zn were on average 10 to 12% too small with the usual potentials, and 2 to 4% with semicore ones, which free the next s and p shells. With either they were about 4% too small at O, and 3% too large at H. In four cells of amorphous InGaZnO₄, semicore potentials raised In's by 10%, Ga's by 9% and Zn's by 4%. No value here is corrected for that. In five defects' cells with the usual potentials, a cutoff of 600 eV or four k-points moved an element's in r²SCAN by under 1% on average. No larger cell was tried, and no second code has repeated a film.", "lab_check": "Against seven measured couplings of Zn, Ga and O in crystalline oxides and hydroxides, r²SCAN's median miss was 20%, which misses our bar of 15%, LAK's 20% and HSE06's 18%. r²SCAN's were 20 to 26% too small at three Ga, 43% at the one Zn, and up to 17% too large at three O. With semicore potentials, which we tried afterwards, its median miss was 18%. We found none at In or H, or in a film.", "series": "Quadrupole couplings: perfect cells of amorphous InGaZnO₄", "cell": {"name": "cell 1", "atoms": "In24 Ga24 Zn24 O96", "side_Å": 12.93, "film's_density_g/cm³": 5.84}, "¹¹⁵In": {"columns": "the atom (and its neighbours), its shortest and longest bonds in Å, C_Q in MHz in r²SCAN, LAK, HSE06 and semicore r²SCAN, and η in r²SCAN", "rows": ["0 (6 O) 2.15 2.28 -135 -134 -143 -144 0.27", "1 (5 O) 2.04 2.32 269 267 282 301 0.26", "2 (5 O) 2.05 2.18 236 234 248 260 0.75", "3 (5 O) 2.04 2.17 -161 -159 -171 -177 0.74", "4 (5 O) 2.08 2.29 266 263 279 287 0.35", "5 (5 O) 2.07 2.21 -164 -164 -172 192 0.94", "6 (6 O) 2.07 2.33 282 280 297 306 0.50", "7 (5 O) 2.04 2.29 272 270 287 304 0.85", "8 (6 O) 2.15 2.24 -133 -130 -142 -142 0.45", "9 (5 O) 2.03 2.22 187 183 199 204 0.81", "10 (5 O) 2.06 2.34 248 246 260 271 0.34", "11 (6 O) 2.07 2.42 120 118 126 128 0.46", "12 (5 O) 2.06 2.26 308 304 325 334 0.83", "13 (5 O) 2.04 2.19 323 319 339 357 0.68", "14 (5 O) 2.01 2.18 -188 -186 -201 -195 0.79", "15 (6 O) 2.07 2.41 266 264 281 292 0.55", "16 (6 O) 2.17 2.36 103 101 110 122 0.91", "17 (5 O) 2.06 2.28 -173 -172 -182 -189 0.79", "18 (5 O) 2.08 2.31 -261 -259 -276 -280 0.56", "19 (6 O) 2.13 2.52 167 165 175 191 0.59", "20 (6 O) 2.11 2.49 158 -156 168 180 0.99", "21 (5 O) 2.09 2.24 318 313 334 351 0.65", "22 (5 O) 2.10 2.20 -156 -155 -164 -175 0.91", "23 (5 O) 2.05 2.24 251 248 269 287 0.85"], "mean_size_of_C_Q_MHz": {"all": {"r²SCAN": 214, "LAK": 212, "HSE06": 226, "semicore r²SCAN": 236}, "the 16 with 5 O": {"r²SCAN": 236, "LAK": 234, "HSE06": 249, "semicore r²SCAN": 260}, "the 8 with 6 O": {"r²SCAN": 170, "LAK": 169, "HSE06": 180, "semicore r²SCAN": 188}}}, "⁷¹Ga": {"columns": "the atom (and its neighbours), its shortest and longest bonds in Å, C_Q in MHz in r²SCAN, LAK, HSE06 and semicore r²SCAN, and η in r²SCAN", "rows": ["24 (4 O) 1.82 1.91 18.8 18.7 19.5 20.2 0.47", "25 (4 O) 1.79 1.89 16.4 16.3 17.1 17.6 0.63", "26 (4 O) 1.83 1.87 -7.4 -7.3 -7.5 -8.0 0.74", "27 (4 O) 1.85 1.89 12.8 12.7 13.1 14.3 0.36", "28 (5 O) 1.89 2.00 17.1 17.4 17.6 19.3 0.96", "29 (4 O) 1.79 1.95 22.1 22.1 23.1 24.1 0.87", "30 (5 O) 1.88 1.96 19.7 19.8 20.2 21.7 0.32", "31 (4 O) 1.84 1.95 18.9 19.3 19.7 20.1 0.65", "32 (4 O) 1.78 1.94 24.6 24.5 25.6 26.2 0.71", "33 (4 O) 1.81 1.92 14.4 14.4 15.0 15.3 0.40", "34 (4 O) 1.79 1.88 -21.4 -21.4 -22.2 -23.1 0.92", "35 (4 O) 1.82 1.88 14.3 14.3 14.8 15.8 0.67", "36 (4 O) 1.85 1.94 22.8 23.0 23.5 25.1 0.51", "37 (4 O) 1.83 1.86 -10.3 -10.2 -10.7 -11.7 0.89", "38 (4 O) 1.83 1.90 -15.9 -15.9 -16.5 -16.8 0.44", "39 (4 O) 1.81 1.91 13.0 12.9 13.5 13.9 0.83", "40 (4 O) 1.80 1.92 12.8 12.7 13.1 14.0 0.60", "41 (4 O) 1.84 1.87 -8.0 -8.0 -8.4 -9.0 0.64", "42 (5 O) 1.86 2.11 -26.6 -26.8 -27.8 -29.0 0.21", "43 (5 O) 1.89 2.07 -21.0 -21.2 -21.6 -22.8 0.80", "44 (5 O) 1.85 2.19 -8.8 -9.0 -9.1 -9.6 0.54", "45 (4 O) 1.80 1.86 12.3 12.2 12.8 13.2 0.31", "46 (4 O) 1.82 1.88 10.0 10.0 10.6 10.7 0.66", "47 (4 O) 1.83 1.86 8.4 8.4 8.6 9.6 0.82"], "mean_size_of_C_Q_MHz": {"all": {"r²SCAN": 15.7, "LAK": 15.8, "HSE06": 16.3, "semicore r²SCAN": 17.1}, "the 19 with 4 O": {"r²SCAN": 15.0, "LAK": 15.0, "HSE06": 15.5, "semicore r²SCAN": 16.3}, "the 5 with 5 O": {"r²SCAN": 18.6, "LAK": 18.8, "HSE06": 19.3, "semicore r²SCAN": 20.5}}}, "⁶⁷Zn": {"columns": "the atom (and its neighbours), its shortest and longest bonds in Å, C_Q in MHz in r²SCAN, LAK, HSE06 and semicore r²SCAN, and η in r²SCAN", "rows": ["48 (4 O) 1.89 1.98 -12.3 -12.5 -13.0 -13.0 0.23", "49 (4 O) 1.92 2.00 29.9 30.5 30.1 32.1 0.28", "50 (4 O) 1.93 2.18 23.4 23.8 24.1 24.6 0.64", "51 (4 O) 1.91 2.06 23.1 23.6 23.5 23.2 0.57", "52 (4 O) 1.91 1.99 22.0 22.3 22.3 22.7 0.38", "53 (5 O) 1.93 2.25 -19.9 -20.3 -20.8 -19.9 0.89", "54 (4 O) 1.94 2.05 -17.5 -17.6 -18.1 -17.8 0.81", "55 (4 O) 1.87 2.15 32.7 33.1 33.4 33.3 0.85", "56 (5 O) 1.98 2.35 16.5 16.9 16.7 16.8 0.10", "57 (5 O) 1.92 2.34 18.3 18.6 18.8 18.9 0.49", "58 (4 O) 1.92 2.11 16.6 17.1 17.2 16.3 0.57", "59 (4 O) 1.91 2.07 15.3 15.6 15.9 15.5 0.66", "60 (4 O) 1.95 2.03 24.0 24.5 24.3 25.3 0.48", "61 (5 O) 1.94 2.40 -17.1 -17.4 -17.5 -17.3 0.36", "62 (5 O) 1.94 2.33 -18.0 -18.5 -18.6 -18.8 0.34", "63 (4 O) 1.89 1.95 -11.8 -11.9 -12.2 -12.1 0.82", "64 (3 O) 1.89 1.93 50.4 51.3 51.0 52.4 0.14", "65 (4 O) 1.91 2.14 25.0 25.5 25.7 25.3 0.60", "66 (4 O) 1.86 2.12 -26.6 -26.9 -27.5 -26.9 0.80", "67 (4 O) 1.84 2.06 -27.5 -27.8 -29.0 -28.4 0.73", "68 (5 O) 1.96 2.31 -22.7 -23.1 -23.5 -24.3 0.28", "69 (4 O) 1.93 2.06 -20.4 -20.6 -21.3 -20.6 0.23", "70 (4 O) 1.92 2.15 26.4 27.1 26.9 27.6 0.90", "71 (4 O) 1.88 2.04 -19.2 -19.4 -20.2 -20.4 0.81"], "mean_size_of_C_Q_MHz": {"all": {"r²SCAN": 22.4, "LAK": 22.7, "HSE06": 23.0, "semicore r²SCAN": 23.1}, "the 17 with 4 O": {"r²SCAN": 22.0, "LAK": 22.3, "HSE06": 22.6, "semicore r²SCAN": 22.6}, "the 6 with 5 O": {"r²SCAN": 18.7, "LAK": 19.1, "HSE06": 19.3, "semicore r²SCAN": 19.3}}}, "¹⁷O": {"columns": "the atom (and its neighbours), its shortest and longest bonds in Å, C_Q in MHz in r²SCAN, LAK, HSE06 and semicore r²SCAN, and η in r²SCAN", "rows": ["72 (In2Ga) 1.88 2.22 4.20 3.90 4.43 4.20 0.58", "73 (InGa2) 1.85 2.20 4.55 4.37 4.69 4.56 0.56", "74 (Ga3) 1.85 1.91 5.37 5.06 5.57 5.40 0.29", "75 (Ga2Zn) 1.87 2.00 5.43 5.04 5.64 5.45 0.46", "76 (InGaZn) 1.79 2.09 4.95 4.58 5.15 4.95 0.84", "77 (In2Zn2) 1.97 2.24 -3.35 -3.07 -3.53 -3.34 0.63", "78 (InGaZn) 1.82 2.06 -4.50 -4.22 -4.75 -4.50 0.79", "79 (In3Zn) 2.11 2.35 -1.79 -1.60 -1.94 -1.77 0.68", "80 (InGa2) 1.85 2.16 5.17 4.93 5.35 5.18 0.14", "81 (InGa2) 1.89 2.20 4.93 4.65 5.16 4.93 0.32", "82 (InGaZn) 1.86 2.10 4.30 3.98 4.51 4.31 0.49", "83 (GaZn3) 1.81 2.19 -3.39 -3.22 -3.53 -3.39 0.84", "84 (In2GaZn) 1.89 2.36 1.53 1.51 1.63 1.55 0.62", "85 (InZn2) 1.89 2.05 -5.34 -4.92 -5.60 -5.32 0.97", "86 (InGaZn2) 1.93 2.28 -1.69 -1.70 -1.75 -1.70 0.12", "87 (Ga2Zn) 1.79 1.96 4.93 4.47 5.13 4.94 0.65", "88 (In3Ga) 1.95 2.31 2.28 2.24 2.30 2.29 0.20", "89 (In3Zn) 2.13 2.18 2.53 2.31 2.70 2.52 0.69", "90 (InGaZn2) 1.86 2.25 2.65 2.54 2.74 2.65 0.25", "91 (InGaZn) 1.87 2.09 4.29 4.04 4.44 4.30 0.89", "92 (InZn3) 1.92 2.24 -1.73 -1.70 -1.79 -1.72 0.48", "93 (In2Ga) 1.85 2.19 5.10 4.72 5.38 5.11 0.28", "94 (In3) 2.05 2.12 4.90 4.55 5.13 4.88 0.24", "95 (InGaZn2) 1.90 2.19 2.37 2.25 2.48 2.38 0.29", "96 (In3Zn) 2.06 2.41 -2.09 1.86 -2.29 -2.10 0.98", "97 (InGa2Zn) 1.91 2.33 -3.00 -2.95 -3.08 -3.01 0.53", "98 (InGaZn) 1.89 2.12 -3.04 -2.99 -3.09 -3.05 0.79", "99 (Ga2Zn) 1.83 1.95 4.97 4.68 5.11 4.97 0.59", "100 (In2Ga) 1.85 2.19 4.11 3.76 4.40 4.12 0.70", "101 (Ga2Zn2) 1.86 2.15 -3.17 -3.06 -3.29 -3.18 0.67", "102 (In2Zn) 1.92 2.11 3.34 3.03 3.56 3.34 0.15", "103 (In2Ga2) 2.06 2.42 3.49 3.25 3.70 3.49 0.76", "104 (In2Zn) 1.94 2.17 4.59 4.28 4.84 4.59 0.30", "105 (In2GaZn) 1.93 2.34 4.84 4.63 4.95 4.82 0.54", "106 (GaZn2) 1.82 1.98 4.79 4.46 4.94 4.78 0.33", "107 (Ga2Zn) 1.85 1.98 5.23 4.94 5.39 5.24 0.43", "108 (In2GaZn) 1.94 2.31 1.66 1.65 1.71 1.66 0.51", "109 (InGaZn) 1.79 2.07 5.27 4.84 5.49 5.27 0.86", "110 (InGaZn2) 1.95 2.10 -1.80 -1.62 -1.98 -1.82 0.77", "111 (In2GaZn) 1.85 2.49 3.35 3.11 3.48 3.33 0.25", "112 (InGaZn) 1.85 2.01 5.22 4.86 5.44 5.22 0.19", "113 (InGa2Zn) 1.84 2.25 -3.41 -3.20 -3.56 -3.41 0.65", "114 (In2Ga) 1.91 2.10 4.97 4.54 5.25 4.96 0.35", "115 (InGa2) 1.88 2.21 5.72 5.29 5.93 5.73 0.11", "116 (InGaZn) 1.82 2.11 4.14 3.90 4.31 4.15 0.67", "117 (In2Zn2) 1.94 2.17 1.78 1.62 1.92 1.78 0.31", "118 (InGaZn) 1.85 2.13 5.53 5.18 5.73 5.53 0.15", "119 (In2Ga) 1.86 2.14 3.71 3.52 3.85 3.71 0.93", "120 (In2GaZn) 1.89 2.30 -2.76 -2.64 -2.86 -2.78 0.73", "121 (Ga2Zn) 1.82 1.99 5.35 4.95 5.55 5.36 0.89", "122 (InZn3) 1.91 2.13 -1.23 -1.19 -1.23 -1.21 0.11", "123 (InGaZn) 1.83 2.18 2.78 2.60 2.87 2.79 0.29", "124 (InZn3) 1.94 2.33 3.74 3.50 3.90 3.73 0.82", "125 (In2Zn) 1.91 2.10 5.50 5.06 5.80 5.49 0.47", "126 (GaZn2) 1.81 1.93 3.90 3.48 4.09 3.89 0.90", "127 (InGaZn) 1.80 2.18 4.64 4.40 4.79 4.64 0.16", "128 (In3Zn) 1.98 2.16 -2.24 -2.09 -2.42 -2.24 0.87", "129 (Ga2Zn) 1.80 1.92 3.73 3.44 3.88 3.75 0.19", "130 (In2GaZn) 1.84 2.31 4.51 4.24 4.72 4.52 0.26", "131 (InGaZn2) 1.84 2.30 -3.56 -3.46 -3.65 -3.56 0.49", "132 (In2Ga) 1.83 2.11 5.63 5.22 5.86 5.64 0.47", "133 (InGa2) 1.83 2.24 5.63 5.16 5.87 5.64 0.26", "134 (In2GaZn) 1.86 2.34 -3.18 -3.06 -3.25 -3.19 0.60", "135 (InGa2) 1.83 2.26 5.31 4.84 5.57 5.32 0.13", "136 (InGaZn) 1.84 2.15 4.85 4.47 5.08 4.86 0.65", "137 (In2Ga) 1.87 2.14 5.92 5.57 6.07 5.91 0.74", "138 (InZn3) 1.97 2.09 -2.14 2.01 -2.31 -2.14 1.00", "139 (Ga2Zn) 1.86 2.05 5.28 4.94 5.45 5.29 0.39", "140 (In2Zn) 1.98 2.14 3.68 3.42 3.87 3.68 0.76", "141 (InGa2Zn) 1.85 2.40 3.98 3.83 4.11 3.99 0.70", "142 (In3Ga) 1.89 2.52 3.44 3.20 3.60 3.45 0.39", "143 (InGaZn) 1.83 2.12 5.01 4.62 5.25 5.00 0.31", "144 (GaZn2) 1.82 1.93 4.93 4.52 5.10 4.94 0.16", "145 (In2Zn2) 1.97 2.19 -2.95 -2.94 -3.06 -2.94 0.10", "146 (Zn4) 1.89 2.00 -2.39 -2.30 -2.45 -2.38 0.19", "147 (InGaZn) 1.78 2.07 5.08 4.63 5.25 5.07 0.75", "148 (Ga2Zn) 1.84 1.95 5.11 4.81 5.26 5.13 0.13", "149 (InGaZn) 1.83 2.17 5.58 5.25 5.80 5.60 0.34", "150 (InGa2) 1.87 2.15 5.50 5.18 5.71 5.51 0.34", "151 (In2GaZn) 1.86 2.27 1.75 1.73 1.81 1.75 0.81", "152 (In2Ga) 1.82 2.12 3.97 3.64 4.19 3.97 0.28", "153 (InGa2Zn) 1.94 2.24 2.40 2.27 2.53 2.40 0.26", "154 (In2GaZn) 1.98 2.15 1.77 1.61 1.92 1.77 0.17", "155 (In2GaZn) 1.94 2.24 -1.67 -1.63 -1.76 -1.67 0.36", "156 (In2Zn2) 2.00 2.20 -1.79 -1.69 -1.92 -1.79 0.59", "157 (GaZn2) 1.86 2.00 4.11 4.00 4.20 4.09 0.39", "158 (In3Zn) 2.08 2.24 -1.92 -1.87 -2.00 -1.92 0.56", "159 (Ga3) 1.83 2.11 6.05 5.72 6.21 6.07 0.31", "160 (InGa2) 1.86 2.21 4.86 4.59 5.03 4.87 0.36", "161 (In2GaZn) 1.89 2.19 2.57 2.49 2.67 2.56 0.56", "162 (In2Zn) 1.91 2.06 6.15 5.59 6.41 6.14 0.20", "163 (In2GaZn) 1.88 2.17 -1.84 -1.75 -1.92 -1.85 0.98", "164 (In2GaZn) 1.86 2.29 -2.14 -1.99 -2.27 -2.15 0.65", "165 (In2GaZn) 1.94 2.32 -3.26 -3.12 -3.33 -3.25 0.20", "166 (InGaZn) 1.86 2.09 4.49 4.19 4.72 4.50 0.59", "167 (In2Ga) 1.90 2.17 5.19 4.94 5.34 5.20 0.15"], "mean_size_of_C_Q_MHz": {"all": {"r²SCAN": 3.85, "LAK": 3.61, "HSE06": 4.02, "semicore r²SCAN": 3.86}, "the 54 with 3 metals": {"r²SCAN": 4.83, "LAK": 4.5, "HSE06": 5.03, "semicore r²SCAN": 4.83}, "the 42 with 4 metals": {"r²SCAN": 2.6, "LAK": 2.47, "HSE06": 2.71, "semicore r²SCAN": 2.6}}}, "run_times": ["r²SCAN ground state, with core levels and field gradients, in VASP (168 atoms): 577 s on 16 vCPUs (AMD EPYC).", "LAK ground state, with core levels and field gradients, in VASP (168 atoms): 547 s on 16 vCPUs (AMD EPYC).", "HSE06 ground state, with core levels and field gradients, in VASP (168 atoms): 3,037 s on 16 vCPUs (AMD EPYC).", "semicore r²SCAN ground state, with core levels and field gradients, in VASP (168 atoms): 1,860 s on 16 vCPUs (Intel Xeon)."]}